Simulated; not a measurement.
{"formula": "C8H4Cl2CuN2S4", "space_group": "C2/m", "property": "optical response and colour of a metal", "method": {"name": "r²SCAN+rVV10", "program": "dft", "known_error": "In our tests on 21 metals, its reflectance near 633 nm missed the measured one by 4 percentage points in the median, but by 19 to 28 in copper, TiN and AuAl₂, and in an earlier test by 38 in VN."}, "notes": ["The spectrum is that of independent particles, without local fields or spin–orbit coupling. The free electrons' damping isn't calculated, but taken as 0.1 eV. The transitions between bands are smeared by 0.1 eV, and their lifetimes, which would smooth peaks and dips, are left out.", "The remaining notes are on the crystal's structure and ground state.", "Without a U, r²SCAN+rVV10 can turn an insulating salt or complex with moments into a metal.", "r²SCAN+rVV10 can give a metal moments that are too large, or that the real one lacks, and can choose the wrong order."], "caution": "The crystal's structure or ground state is in some doubt; see the notes after the results.", "values": {"unscreened_plasma_energy_of_free_electrons_eV": null, "reflectance_percent": null, "colour_CIELAB": null}, "structure": {"cell": {"a": 13.236, "b": 6.855, "c": 13.215, "beta": 102.32}, "sites": [["Cu", "4i", 0.0533, 0, 0.3893], ["C", "4i", 0.3744, 0, 0.0191], ["C", "4i", 0.3998, 0, 0.1245], ["C", "8j", 0.0046, 0.3965, 0.6952], ["C", "8j", 0.1125, 0.3999, 0.4593], ["C", "8j", 0.1742, 0.4026, 0.1731], ["N", "8j", 0.0512, 0.2964, 0.3831], ["H", "8j", 0.1604, 0.319, 0.5217], ["H", "8j", 0.1948, 0.3101, 0.2408], ["S", "8j", 0.0815, 0.285, 0.8021], ["S", "8j", 0.143, 0.2859, 0.0544], ["Cl", "4i", 0.1181, 0, 0.5974], ["Cl", "4i", 0.2, 0, 0.3276]], "relaxed_in": "r²SCAN+rVV10", "starting_structure": "a measured one from the Crystallography Open Database"}, "ground_state": {"method": "r²SCAN+rVV10", "program": "dft", "energy_above_hull_meV_per_atom": 301, "magnetic_order": "ferromagnetic", "kind_of_order_is_decided_in_this_method": false}, "notes_on_the_results": {"notes": ["The spectrum's k-mesh missed this metal's free electrons, so these figures lack their part, are false at low photon energies, and aren't given as values.", "The free electrons' plasma energy is 0.00 eV. The mean ε₁ first rises through zero at 0.26 eV, but with an ε₂ of 6.8 that is too damped to count as a plasmon. The lowest zero that is sharp, or has little loss, is the plasmon at 20.43 eV.", "The transitions between bands give a mean ε₂ of 0.65 at 0.5 eV, 0.24 at 1 eV, 0.44 at 2 eV, 2.5 at 3 eV and 3.4 at 5 eV. Up to 8 eV, it has 6 peaks, of which the lowest in energy and the most prominent are 5.7 at 1.2 eV, 3.3 at 3.4 eV, 3.4 at 5.0 eV and 3.2 at 5.7 eV. It is already over 1 at 0.3 eV, the lowest energy that is looked at, so no onset is given. But it falls under 1 higher up. Counting only energies below 5 eV, it stays there longest from 0.46 eV, and that stretch ends at 1.06 eV. A clear window, in which it stays under 1 just above the plasmon, is looked for only where the plasmon lies under 5 eV.", "At 633 nm (1.96 eV) the mean ε is 4.7 + 0.32i, which carries no surface plasmon at this wavelength, so that the quality −ε₁/ε₂ counts as 0, and a flat surface reflects 13%, as a mean over polarisations. With the polarisation, the reflectance runs from 10 to 17%, a contrast of 7 points.", "It reflects 15% at 450 nm, 15% at 550 nm and 13% at 650 nm, with a dip to 10% at 697 nm. In daylight that is a lightness L* of 45, with a* = −1 (red is positive and green negative) and b* = −2 (yellow is positive and blue negative), for a chroma of 2.", "An opaque piece absorbs 84% of sunlight (AM1.5G), and a free film 10 nm thick, with its ε averaged over directions, would pass 87% of daylight.", "A sphere of it in water, far smaller than the wavelength, has a cross-section for absorption, in μm² for each μm³, of 3.4 from 400 to 700 nm and 3.8 from 700 to 1350 nm, as means over photon energy. Between 0.5 and 5 eV its most prominent peak is at 1.45 eV, where it is 13 and ε is −1.8 + 3.4i for the polarisation that absorbs most. By 5 eV it has risen further, to 25. The sphere's plasmon needs ε₁ near −3.5 and a small ε₂.", "From 800 to 2500 nm the transitions between bands give a mean ε₂ of 1.6. Within that range their ε₂ is 0.65 at 0.5 eV, 0.02 at 0.75 eV, 0.24 at 1 eV, 5.6 at 1.25 eV and 1.2 at 1.5 eV.", "From 1.31 eV to 1.51 eV, ε₁ is negative for one polarisation and positive for another, and that is the widest of several such stretches. But to count as hyperbolic it has to be larger in size than ε₂ in both, and no such range is 0.05 eV wide. Within that stretch it comes nearest at 1.44 eV, where ε is −2.2 + 3.7i nearly perpendicular to the ab plane and 5.2 + 0.13i along b.", "These are the figures of the magnetic order that is given, and can change much with that order. The plasma energy and colour can be far off if the moments are false. Local fields would change ε most for light polarised perpendicular to its chains.", "The remaining notes are on the crystal's structure and ground state.", "The magnetic order is undecided, since the lowest states are too close to rank with confidence.", "The ground state's Fermi level lies about 0.5 eV above a gap of about 0.6 eV, with 4 electrons between them for every 42 atoms, and about 0.2 eV below a gap of about 0.6 eV, with 2 holes between them for every 42 atoms."]}, "run_times": {"this_property": ["r²SCAN+rVV10 single point with independent-particle optics (42 atoms, 180 k-points, 180 empty bands, spin-polarised): 78 min on 16 vCPUs (AMD EPYC)."]}}